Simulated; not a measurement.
{"formula": "SrTiO3", "space_group": "Imma", "property": "lattice thermal conductivity", "of": {"temperature_K": 300}, "method": {"name": "harmonic phonons by finite displacements in r²SCAN", "program": "Our DFT code for the forces and phonopy 4.13 for the interpolation, with our own scripts for the force constants and sums", "known_error": "In our tests of r²SCAN, 11 of 136 crystals with a measured structure had an imaginary mode, and in 7 crystals whose lowest mode was at 20i to 73i cm⁻¹, VASP's lay within 9 cm⁻¹ of it."}, "notes": ["The remaining notes are on the crystal's structure and ground state.", "The gap in r²SCAN is typically 20 to 30% too narrow, by our tests."], "caution": "Some of these results are doubtful; see the notes after them.", "structure": {"cell": {"a": 5.522, "b": 7.805, "c": 5.53}, "sites": [["Sr", "4e", 0, 0.25, 0.5003], ["Ti", "4a", 0, 0, 0], ["O", "4e", 0, 0.25, 0.0228], ["O", "8g", 0.25, 0.5115, 0.25]], "relaxed_in": "r²SCAN", "starting_structure": "a calculated one from the Open Quantum Materials Database"}, "values": {"conductivity_W_per_m_K": null}, "measured": ["The measured thermal conductivity of the lattice is 11 W/(m K), at 300 K, by a one-heater, two-thermometer technique, on a single crystal, for the crystal whose published structure has space group Pm-3m (Martelli et al., arXiv:1802.05868, 2018).", "Defects scatter too, so a real sample's value tends to lie below a perfect crystal's."], "ground_state": {"method": "r²SCAN", "program": "our DFT code", "energy_above_hull_meV_per_atom": 0, "magnetic_order": "none"}, "notes_on_the_results": {"notes": ["No conductivity was calculated, since the Boltzmann equation needs every phonon to be real.", "There are imaginary modes at 1 of the 5 wavevectors that were calculated. The lowest calculated mode is 89i cm⁻¹ at Γ. It has 66% of its kinetic energy on O and 31% on Ti, and moves the atoms mostly along a. O moves furthest. So the crystal would distort at 0 K, unless zero-point motion prevents it. Heat can make such a structure stable, which harmonic phonons can't show.", "The remaining notes are on the crystal's structure and ground state.", "The crystal's relaxation began in space group Pnma with 20 atoms in the primitive cell, and ended within 0.03 Å of the higher symmetry of space group Imma."]}, "run_times": {"this_property": ["Our DFT code, r²SCAN single point, 13 runs (10 atoms, 6×6×6 k-mesh): 8 to 31 s each on 4 vCPUs (AMD EPYC), summing to 5.3 min.", "Our DFT code, r²SCAN single point, 33 runs (20 atoms, 108 k-points): 12 to 23 s each on 16 vCPUs (AMD EPYC), summing to 8.6 min.", "Our DFT code, r²SCAN DFPT permittivity and Born charges with their ground state (10 atoms, 5×5×5 k-mesh, further k-points of its own for the field's response): 9 s on 16 vCPUs (AMD EPYC).", "phonopy, phonon spectrum and thermal properties from given force constants (10 atoms): 4 s on 4 vCPUs (AMD EPYC).", "phonopy, phonon density of states from given force constants (10 atoms): 2 s on 4 vCPUs (AMD EPYC).", "Together these used 2.7 vCPU-hours."]}}